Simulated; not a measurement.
{"formula": "KMgPO4·H2O", "space_group": "Pmn2_1", "property": "Raman spectrum", "method": {"name": "harmonic modes at Γ, from force constants, Born charges and Raman tensors by perturbation theory in r²SCAN, with Placzek's formula for a powder's areas at 532 nm and 300 K, off resonance", "program": "The DFT code, with our own scripts for the modes, their symmetries and their areas", "known_error": "In our tests on 40 insulators, half of 110 measured Raman lines were met within 1.4%, and nine in ten within 7%; the line of largest area was the one that is measured strongest in 8 of 10 crystals (whose spectra we took from memory), and no efficiency was set against a measured one."}, "notes": ["Strongest means of largest area. Widths aren't calculated, and a narrow line may stand taller.", "Only a few kinds of bond are examined in naming a mode's motion, so it may also stretch others.", "Stability away from Γ wasn't calculated.", "The remaining notes are on the crystal's structure and ground state.", "The gap in r²SCAN is typically 20 to 30% too narrow, by our tests."], "caution": "Some of these results are doubtful; see the notes after them.", "values": {"lines_allowed_by_symmetry": 57, "strongest_line_cm-1": 109, "strongest_line_percent_of_area": 29, "strongest_line_efficiency_1e-9_per_cm_per_sr": 130, "total_efficiency_1e-9_per_cm_per_sr": 430, "lines": [{"frequency_cm-1": 84, "symmetry": "B1", "area_percent_of_strongest": 56, "kinetic_energy_and_motion": "K 44%, O 39%"}, {"frequency_cm-1": 101, "symmetry": "A1", "area_percent_of_strongest": 3, "kinetic_energy_and_motion": "K 94%"}, {"frequency_cm-1": 106, "symmetry": "A2", "area_percent_of_strongest": "<1", "kinetic_energy_and_motion": "K 49%, H 35%"}, {"frequency_cm-1": 109, "symmetry": "B1", "area_percent_of_strongest": 100, "kinetic_energy_and_motion": "H 55%, K 22%, O 18%"}, {"frequency_cm-1": 118, "symmetry": "A1", "area_percent_of_strongest": 14, "kinetic_energy_and_motion": "K 59%, O 31%"}, {"frequency_cm-1": 119, "symmetry": "B2", "area_percent_of_strongest": 18, "kinetic_energy_and_motion": "K 71%, O 21%"}, {"frequency_cm-1": 140, "symmetry": "B2", "area_percent_of_strongest": 10, "kinetic_energy_and_motion": "K 69%, O 21%"}, {"frequency_cm-1": 142, "symmetry": "A2", "area_percent_of_strongest": "<1", "kinetic_energy_and_motion": "O 42%, H 30%, P 16%"}, {"frequency_cm-1": 163, "symmetry": "A2", "area_percent_of_strongest": "<1", "kinetic_energy_and_motion": "O 57%, H 20%, K 18%"}, {"frequency_cm-1": 170, "symmetry": "B2", "area_percent_of_strongest": 2, "kinetic_energy_and_motion": "O 70%, P 18%"}, {"frequency_cm-1": 174, "symmetry": "A2", "area_percent_of_strongest": "<1", "kinetic_energy_and_motion": "O 61%, K 25%"}, {"frequency_cm-1": 177, "symmetry": "B1", "area_percent_of_strongest": 34, "kinetic_energy_and_motion": "O 67%, H 20%; turns PO₄ groups"}, {"frequency_cm-1": 187, "symmetry": "A1", "area_percent_of_strongest": 2, "kinetic_energy_and_motion": "O 73%, K 15%"}, {"frequency_cm-1": 197, "symmetry": "B2", "area_percent_of_strongest": "<1", "kinetic_energy_and_motion": "O 46%, K 23%, Mg 19%"}, {"frequency_cm-1": 199, "symmetry": "A1", "area_percent_of_strongest": "<1", "kinetic_energy_and_motion": "O 64%, Mg 18%"}, {"frequency_cm-1": 224, "symmetry": "A2", "area_percent_of_strongest": "<1", "kinetic_energy_and_motion": "O 70%, Mg 22%"}, {"frequency_cm-1": 228, "symmetry": "A1", "area_percent_of_strongest": 2, "kinetic_energy_and_motion": "O 82%"}, {"frequency_cm-1": 241, "symmetry": "B2", "area_percent_of_strongest": "<1", "kinetic_energy_and_motion": "O 84%; shifts H₂O groups"}, {"frequency_cm-1": 248, "symmetry": "B1", "area_percent_of_strongest": "<1", "kinetic_energy_and_motion": "O 62%, Mg 35%"}, {"frequency_cm-1": 255, "symmetry": "B2", "area_percent_of_strongest": "<1", "kinetic_energy_and_motion": "O 93%; turns PO₄ groups"}, {"frequency_cm-1": 266, "symmetry": "A1", "area_percent_of_strongest": 5, "kinetic_energy_and_motion": "O 77%, P 16%"}, {"frequency_cm-1": 282, "symmetry": "B1", "area_percent_of_strongest": "<1", "kinetic_energy_and_motion": "O 80%"}, {"frequency_cm-1": 284, "symmetry": "A2", "area_percent_of_strongest": "<1", "kinetic_energy_and_motion": "O 79%"}, {"frequency_cm-1": 321, "symmetry": "A1", "area_percent_of_strongest": "<1", "kinetic_energy_and_motion": "Mg 78%, O 18%; stretches Mg–O"}, {"frequency_cm-1": 343, "symmetry": "B1", "area_percent_of_strongest": 2, "kinetic_energy_and_motion": "O 60%, Mg 31%; stretches Mg–O"}, {"frequency_cm-1": 346, "symmetry": "A2", "area_percent_of_strongest": "<1", "kinetic_energy_and_motion": "O 51%, Mg 44%"}, {"frequency_cm-1": 353, "symmetry": "B2", "area_percent_of_strongest": "<1", "kinetic_energy_and_motion": "Mg 66%, O 32%; stretches Mg–O"}, {"frequency_cm-1": 356, "symmetry": "A1", "area_percent_of_strongest": "<1", "kinetic_energy_and_motion": "Mg 67%, O 30%; stretches Mg–O"}, {"frequency_cm-1": 422, "symmetry": "B2", "area_percent_of_strongest": "<1", "kinetic_energy_and_motion": "Mg 77%, O 16%; stretches Mg–O"}, {"frequency_cm-1": 445, "symmetry": "A2", "area_percent_of_strongest": "<1", "kinetic_energy_and_motion": "O 89%; bends PO₄ groups"}, {"frequency_cm-1": 445, "symmetry": "B1", "area_percent_of_strongest": "<1", "kinetic_energy_and_motion": "O 89%; bends PO₄ groups"}, {"frequency_cm-1": 461, "symmetry": "A1", "area_percent_of_strongest": 1, "kinetic_energy_and_motion": "O 91%; bends PO₄ groups"}, {"frequency_cm-1": 469, "symmetry": "B2", "area_percent_of_strongest": 1, "kinetic_energy_and_motion": "O 94%; bends PO₄ groups"}, {"frequency_cm-1": 553, "symmetry": "A1", "area_percent_of_strongest": 2, "kinetic_energy_and_motion": "O 80%, P 17%; bends PO₄ groups"}, {"frequency_cm-1": 564, "symmetry": "B2", "area_percent_of_strongest": "<1", "kinetic_energy_and_motion": "O 78%, P 19%; bends PO₄ groups"}, {"frequency_cm-1": 565, "symmetry": "B1", "area_percent_of_strongest": "<1", "kinetic_energy_and_motion": "O 72%, P 26%; bends PO₄ groups"}, {"frequency_cm-1": 567, "symmetry": "A2", "area_percent_of_strongest": 1, "kinetic_energy_and_motion": "O 72%, P 22%; bends PO₄ groups"}, {"frequency_cm-1": 623, "symmetry": "A1", "area_percent_of_strongest": "<1", "kinetic_energy_and_motion": "O 70%, P 28%; bends PO₄ groups"}, {"frequency_cm-1": 642, "symmetry": "B2", "area_percent_of_strongest": "<1", "kinetic_energy_and_motion": "O 68%, P 26%; bends PO₄ groups"}, {"frequency_cm-1": 828, "symmetry": "B2", "area_percent_of_strongest": "<1", "kinetic_energy_and_motion": "H 92%; turns H₂O groups"}, {"frequency_cm-1": 830, "symmetry": "A1", "area_percent_of_strongest": "<1", "kinetic_energy_and_motion": "H 85%; turns H₂O groups"}, {"frequency_cm-1": 850, "symmetry": "B1", "area_percent_of_strongest": "<1", "kinetic_energy_and_motion": "H 98%; turns H₂O groups"}, {"frequency_cm-1": 851, "symmetry": "A2", "area_percent_of_strongest": "<1", "kinetic_energy_and_motion": "H 88%; turns H₂O groups"}, {"frequency_cm-1": 929, "symmetry": "B1", "area_percent_of_strongest": 2, "kinetic_energy_and_motion": "O 58%, P 41%; stretches P–O antisymmetrically"}, {"frequency_cm-1": 933, "symmetry": "B2", "area_percent_of_strongest": 3, "kinetic_energy_and_motion": "O 93%; stretches P–O"}, {"frequency_cm-1": 935, "symmetry": "A1", "area_percent_of_strongest": 21, "kinetic_energy_and_motion": "O 92%; stretches P–O"}, {"frequency_cm-1": 968, "symmetry": "A2", "area_percent_of_strongest": "<1", "kinetic_energy_and_motion": "O 51%, P 39%; stretches P–O antisymmetrically"}, {"frequency_cm-1": 1036, "symmetry": "A1", "area_percent_of_strongest": 2, "kinetic_energy_and_motion": "O 64%, P 34%; stretches P–O antisymmetrically"}, {"frequency_cm-1": 1047, "symmetry": "B2", "area_percent_of_strongest": "<1", "kinetic_energy_and_motion": "O 63%, P 35%; stretches P–O antisymmetrically"}, {"frequency_cm-1": 1102, "symmetry": "B2", "area_percent_of_strongest": "<1", "kinetic_energy_and_motion": "O 57%, P 43%; stretches P–O antisymmetrically"}, {"frequency_cm-1": 1152, "symmetry": "A1", "area_percent_of_strongest": 1, "kinetic_energy_and_motion": "O 54%, P 44%; stretches P–O antisymmetrically"}, {"frequency_cm-1": 1568, "symmetry": "A1", "area_percent_of_strongest": 2, "kinetic_energy_and_motion": "H 90%; bends H₂O groups"}, {"frequency_cm-1": 1576, "symmetry": "B2", "area_percent_of_strongest": "<1", "kinetic_energy_and_motion": "H 90%; bends H₂O groups"}, {"frequency_cm-1": 3543, "symmetry": "A1", "area_percent_of_strongest": 33, "kinetic_energy_and_motion": "H 96%; stretches O–H symmetrically"}, {"frequency_cm-1": 3548, "symmetry": "B2", "area_percent_of_strongest": 4, "kinetic_energy_and_motion": "H 96%; stretches O–H symmetrically"}, {"frequency_cm-1": 3575, "symmetry": "B1", "area_percent_of_strongest": 5, "kinetic_energy_and_motion": "H 92%; stretches O–H antisymmetrically"}, {"frequency_cm-1": 3577, "symmetry": "A2", "area_percent_of_strongest": "<1", "kinetic_energy_and_motion": "H 92%; stretches O–H antisymmetrically"}], "optical_modes_by_where_symmetry_allows_them": {"Raman": "12A2", "Raman and infrared": "17A1 + 11B1 + 17B2"}, "mean_electronic_permittivity": 2.43}, "structure": {"cell": {"a": 5.575, "b": 8.227, "c": 4.753}, "sites": [["K", "2a", 0, 0.0414, 0], ["Mg", "2a", 0, 0.4831, 0.1261], ["H", "4b", 0.1394, 0.3017, 0.5499], ["P", "2a", 0, 0.7105, 0.5575], ["O", "2a", 0, 0.2887, 0.4278], ["O", "2a", 0, 0.6798, 0.8748], ["O", "2a", 0, 0.8915, 0.4952], ["O", "4b", 0.2204, 0.6239, 0.4174]], "relaxed_in": "r²SCAN", "starting_structure": "a measured one from the Crystallography Open Database"}, "ground_state": {"method": "r²SCAN", "program": "dft", "energy_above_hull_meV_per_atom": 0, "magnetic_order": "none"}, "notes_on_the_results": {"notes": ["In the vibration at 109 cm⁻¹, with the largest move of an atom taken as 0.1 Å, the first-order changes of length include −0.02 to +0.02 Å for K–O (2.66 to 3.19 Å long, and changing most at 2.84).", "For the three strongest lines, the sites with at least 15% of the kinetic energy are: H (55%) and K (22%) in the B1 line at 109 cm⁻¹; K (44%) and O4 (25%) in the B1 line at 84 cm⁻¹; O3 (42%), O4 (22%) and H (20%) in the B1 line at 177 cm⁻¹. An element's sites are numbered in the structure's order.", "The polar mode at 109 cm⁻¹ is so soft that a small error in the forces would move it far.", "Polar modes are given at their transverse frequencies, with only the Raman area that is scattered within about 15 cm⁻¹ of those. Their longitudinal and oblique waves scatter at other frequencies, up to 3601 cm⁻¹, and are left out of the lines, the total and the shares.", "The remaining notes are on the crystal's structure and ground state.", "In a separate calculation of its elastic constants at 0 K, a strain lowered the structure's energy, so it came out mechanically unstable. These values are for it undistorted."]}, "run_times": {"this_property": ["r²SCAN DFPT Γ-point phonons, permittivity and Born charges with their ground state (20 atoms, 48 k-points, further k-points of its own for the field's response): 44 s on 16 vCPUs (AMD EPYC).", "r²SCAN DFPT Raman tensors and χ⁽²⁾ with their ground state (20 atoms, 24 k-points, 60-point k-mesh for the density and further k-points of its own for the field's response): 42 s on 16 vCPUs (AMD EPYC).", "Together these used 23 vCPU-minutes."]}}